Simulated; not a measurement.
{"material": "amorphous Si₆₅Na₃₀B₅ oxide", "nominal_atomic_percent": {"B": 1.98, "Na": 11.88, "O": 60.4, "Si": 25.74}, "how_its_cells_were_made": "The learned potential PET-MAD-S 1.6 cooled 6 melts of about 101 atoms (starting temperature 4100 to 4500 K) at 110 to 120 K/ps, with its pressure corrected to DFT's, to 45% of their starting temperature, and then to 300 K in a few ps. VASP, in r²SCAN+rVV10 without spin, then relaxed each glass's atoms and volume at 0 K. Springs kept the hot anions from pairing. So fast a quench leaves more disorder than a real glass has, and the composition may really crystallise or unmix.", "cell": "Number 2 of 6. One cell's values scatter about the glass's.", "atoms_in_the_cell": {"B": 2, "Na": 12, "O": 61, "Si": 26}, "structure": {"method": "A learned potential's quench, last relaxed in r²SCAN+rVV10 by our DFT code.", "cubic_cell_side_angstrom": 11.344, "positions_angstrom": {"B": [[2.22, 1.57, 9.54], [9.51, 4.66, 5.34]], "Na": [[4.58, 8.46, 3.96], [7.83, 10.74, 10.86], [3.4, 3.1, 6.65], [4.98, 3.06, 9.97], [6.13, 7.59, 0.74], [0.07, 2.86, 7.16], [7.64, 4.28, 1.07], [4.32, 11.2, 0.0], [0.77, 4.78, 9.39], [5.21, 0.68, 7.94], [10.22, 10.52, 5.69], [9.0, 1.66, 8.83]], "O": [[5.8, 2.85, 0.67], [10.15, 4.04, 8.62], [1.99, 7.45, 7.32], [7.8, 8.9, 1.58], [6.28, 7.22, 9.49], [2.28, 8.07, 3.31], [1.98, 6.1, 5.1], [10.07, 9.5, 0.93], [6.22, 7.43, 5.79], [4.78, 6.11, 4.11], [1.38, 1.15, 8.47], [1.57, 2.5, 10.36], [1.12, 8.04, 9.67], [1.61, 8.61, 0.82], [10.67, 7.3, 0.15], [5.28, 2.95, 7.73], [7.81, 9.5, 6.5], [3.25, 0.65, 6.65], [3.65, 6.0, 1.72], [1.17, 5.82, 2.6], [1.2, 10.97, 6.11], [8.59, 1.19, 4.36], [0.55, 9.96, 2.87], [9.61, 5.31, 4.14], [5.44, 9.39, 10.77], [8.19, 8.96, 9.05], [8.81, 6.41, 8.77], [7.37, 0.06, 8.48], [2.15, 3.85, 1.15], [2.27, 9.96, 8.32], [1.9, 4.7, 7.36], [7.51, 4.24, 8.23], [7.41, 0.03, 2.35], [6.86, 9.32, 4.05], [7.48, 2.47, 6.32], [8.7, 2.38, 1.95], [1.82, 1.28, 1.39], [9.23, 1.17, 10.96], [6.24, 4.73, 5.93], [4.48, 3.82, 2.85], [9.83, 1.13, 6.72], [6.26, 5.74, 1.95], [3.75, 7.98, 9.22], [9.79, 3.33, 5.35], [6.45, 2.3, 3.24], [8.26, 7.36, 11.15], [3.0, 10.41, 2.08], [4.31, 1.25, 2.16], [10.49, 0.57, 1.93], [4.09, 6.05, 6.63], [3.47, 1.18, 9.67], [5.73, 9.38, 8.1], [9.19, 5.34, 6.47], [2.38, 0.92, 4.01], [11.21, 7.43, 4.22], [8.72, 7.69, 4.86], [3.51, 9.99, 4.87], [11.06, 2.82, 0.83], [1.63, 6.11, 11.34], [9.37, 10.0, 3.4], [9.41, 7.1, 2.31]], "Si": [[7.81, 9.87, 2.84], [1.87, 9.25, 2.27], [5.27, 2.59, 2.12], [2.44, 6.02, 6.66], [0.85, 7.56, 11.19], [4.9, 5.38, 2.63], [7.3, 9.91, 8.02], [2.3, 8.36, 8.61], [7.81, 1.49, 2.99], [8.93, 1.98, 5.76], [5.26, 8.55, 9.44], [1.99, 11.32, 7.52], [9.84, 1.71, 0.95], [10.47, 10.36, 2.24], [1.33, 6.84, 3.85], [2.66, 11.21, 5.25], [2.86, 0.66, 2.47], [1.29, 2.6, 0.62], [9.3, 8.0, 0.93], [8.99, 4.95, 8.07], [6.56, 3.58, 7.07], [2.17, 5.44, 1.38], [7.91, 7.44, 9.58], [9.71, 6.9, 3.86], [7.39, 8.45, 5.34], [5.36, 6.04, 5.63]]}}, "density": {"method": "The volume that VASP's r²SCAN+rVV10 gave after the learned potential's quench.", "known_error": "It was 4% from the measured density (root mean square) in 45 oxide glasses and dense films.", "g_per_cm3": 2.28}, "thermal_conductivity": {"method": "Calculated by the harmonic theory of Allen and Feldman, in r²SCAN+rVV10 without spin, by our plane-wave PAW DFT code. That relaxed the cell's atoms again at its volume, to 0.003 eV/Å, and found its force constants by perturbation theory, at 500 eV and Γ. They were interpolated to 4×4×4 wavevectors, with the long-ranged forces of the Born charges. A mode's diffusivity sums its couplings to the others by the heat flux, and we gave that sum's delta function a Gaussian's standard deviation of 1.3 meV, which is four spacings of the lower half of the modes. The modes have Bose–Einstein statistics, and the structure is frozen at every temperature. Anharmonicity, the long free paths of sound waves, any electrons' heat and a film's interfaces are left out.", "known_error": "It usually reads low, and it failed its check on films. For about 55 bulk oxide glasses at room temperature, it gave a median 0.8 of the measured value, and 0.65 to 1.1 for eight in ten. About a quarter of those were measured as diffusivities, which we multiplied by our own heat capacities. For 19 oxide and nitride films the median was 0.8 too, but that range was 0.5 to 1.6, and it predicted the changes between one laboratory's films no better than assuming none. In–Zn and In–Ga–Zn oxides read 0.45 to 0.75, and no oxide of Hf or Zr could be checked. Other temperatures are nearly unchecked, and the cold values can be much lower still, as Si₃N₄'s was at 100 K.", "at_300_k_w_per_m_k": 0.777, "along_x_y_and_z_at_300_k_w_per_m_k": [0.697, 0.779, 0.856], "by_temperature_w_per_m_k": {"100 K": 0.414, "150 K": 0.558, "200 K": 0.655, "250 K": 0.725, "300 K": 0.777, "400 K": 0.85, "500 K": 0.896, "600 K": 0.927}}, "dielectric_response": {"method": "Perturbation theory in r²SCAN+rVV10 by our DFT code, on a shifted 2×2×2 mesh, with the ions' part from the harmonic modes at Γ. One soft mode can dominate that part in a cell.", "known_error": "These weren't themselves checked against measurements. In 356 oxide cells both constants were a median 2% above those of a method in VASP, whose static constant erred by about 25% against measured oxides. That one was 1.6 to 1.8 times too high for five of nine films with much La or Zr, and only 0.4 to 0.6 of the four highest measured constants, those of Nb₂O₅, SrTa₂O₆, LaLuO₃ and a bismuth borate.", "electronic_dielectric_constant": 2.18, "static_dielectric_constant": 5.1, "mean_born_charges_e": {"B": 2.03, "Na": 1.07, "O": -1.59, "Si": 3.08}}, "run_times": ["r²SCAN+rVV10 relaxation, perturbation theory with a field and Allen–Feldman sums in our DFT code (101 atoms): 493 s on 16 vCPUs (AMD EPYC)."]}